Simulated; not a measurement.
{"material": "Hf0.5Zr0.5O2 with Ge on 9.38% of the cation sites, stress-free", "wanted": "its permittivity, stiffness and piezoelectric constants", "series": ["Hf0.5Zr0.5O2 with 3 X on cation sites, in a cell of 32 formula units, stress-free: the element X changes", "Hf0.5Zr0.5O2 with n Ge on cation sites, in a cell of 32 formula units, stress-free: the number n changes", "Fluorite oxides with 3 Ge on cation sites, in a cell of 32 formula units, stress-free: the host changes"], "method": "Plane-wave PAW DFT in our DFT code, at 0 K, in a neutral periodic cell of 32 formula units, Zr15Hf14Ge3O64, with a smooth cutoff centred at 570 eV (510 in HSE06). Structures were searched with the learned potential PET-MAD, and relaxed on the forces of r²SCAN+rVV10. The cations are in one fixed quasi-random arrangement. The search for the tetragonal phase leans against forms in which Hf and Zr lose their eighth bond, so such a form can lie lower. The cell's edges are relaxed and its angles held, but for the monoclinic one. Values in r²SCAN, PBEsol, LDA and HSE06 are each relaxed again in that functional, on its own lattice. Gaps are between the last filled and the first empty level on four k-points that include Γ, after a search for lower electronic states. Optical permittivities and Born charges are by perturbation theory, on k-points that our DFT code refines. The ions' harmonic response, the stiffness and the Berry phases are by finite differences on the k-point (¼, ¼, ¼), and in HSE06 on those four points.", "definitions": "Permittivities are relative and at fixed strain, stiffnesses are at fixed field, and piezoelectric constants are the proper ones. All are those of one domain, with no part from moving walls, hopping defects or a change of phase. Axes 1, 2 and 3 are x, y and z, which lie along or near each cell's a, b and c. In the polar phase a is the long axis, and c points along the polarisation as counted from the fluorite structure. The tetragonal phase has a cell like the fluorite's, and its fourfold axis is that of its largest shift, which is usually a. d33f is along c, with the plane across it clamped. A mean is a third of the trace. The effective polar frequency is that at which one vibration with all the Born charges' strength would give the ions' part of the permittivity. The shifts are means along axis 3, for a field or a strain along it, and linearity is tested only there. Coordinations are Hoppe's effective ones.", "known_errors": ["Mean errors of r²SCAN+rVV10 against measurements at room temperature, with marks that were set beforehand: monoclinic and polar fluorites' static permittivity, 17% on 4 values (mark 25%); bulk yttria-stabilised zirconia's static permittivity, 21% on 4 values (mark 20%) and 44% on 1 change with doping, which misses; doped tetragonal and cubic films' static permittivity, 41% on 6 values (mark 25%), which misses; yttria-stabilised zirconia's optical permittivity, 9% on 1 value (mark 10%).", "For HfO2 and its alloys alone, the sizes were off by these amounts: static permittivity −31 to +145% (8 values).", "For ZrO2 and its alloys alone, the sizes were off by these amounts: static permittivity −11 to +27% (6 values); optical permittivity +9% (1 value).", "Laboratories differ by up to about half on these permittivities. Stiffnesses, piezoelectric constants, strained films and uncompensated vacancies weren't checked against measurements.", "Against denser k-meshes, in one or two doped cells, the semilocal permittivities, stiffnesses and e33 moved by 0.2% at most, and the shears' e by under 2%, but the one k-point splits tetragonal HfO2's two equal principal values by up to 6%.", "In 16 polar cells VASP, along our DFT code's patterns of shifts, differed on average by 2.9% in the ions' part of ε33, 3.7% in e33 and 0.6% in C33.", "In 3 doped hafnias, the standard deviation between two or three quasi-random arrangements was 0 to 2% in the monoclinic phase's mean static permittivity, 1 to 5% in the polar one's, 18 to 39% in the tetragonal one's and 7 to 43% in e33.", "In 5 doped zirconias, the standard deviation between two or three quasi-random arrangements was 0 to 1% in the monoclinic phase's mean static permittivity, 1 to 10% in the polar one's, 2 to 7% in the tetragonal one's and 3 to 32% in e33."], "doubts": ["Some of these results are doubtful; see the notes after them."], "phases": {"polar orthorhombic (Pca2₁)": {"mean_static_permittivity": {"r²SCAN+rVV10": 26.3, "r²SCAN": 28.2, "PBEsol": 27.1, "LDA": 25.0, "HSE06": 27.9}, "static_permittivity_11_22_33": {"r²SCAN+rVV10": [19.4, 29.1, 30.5], "r²SCAN": [19.8, 31.8, 33.2], "PBEsol": [20.6, 30.2, 30.4], "LDA": [19.6, 27.2, 28.3], "HSE06": [19.3, 31.2, 33.3]}, "mean_optical_permittivity": {"r²SCAN+rVV10": 4.82, "r²SCAN": 4.79, "PBEsol": 5.26, "LDA": 5.27, "HSE06": 4.48}, "e33_C_per_m2": {"r²SCAN+rVV10": -1.96, "r²SCAN": -2.18, "PBEsol": -1.76, "LDA": -1.82, "HSE06": -2.51}, "e31_C_per_m2": {"r²SCAN+rVV10": -2.63, "r²SCAN": -3.27, "PBEsol": -2.45, "LDA": -1.84, "HSE06": -3.76}, "e32_C_per_m2": {"r²SCAN+rVV10": -1.81, "r²SCAN": -1.86, "PBEsol": -1.73, "LDA": -1.67, "HSE06": -1.92}, "e15_C_per_m2": {"r²SCAN+rVV10": -0.5, "r²SCAN": -0.64, "PBEsol": -0.47, "LDA": -0.3, "HSE06": -0.72}, "e24_C_per_m2": {"r²SCAN+rVV10": 1.05, "r²SCAN": 1.02, "PBEsol": 1.03, "LDA": 1.09, "HSE06": 0.83}, "d33_pm_per_V": {"r²SCAN+rVV10": -2.8, "r²SCAN": -4.0, "PBEsol": -2.3, "LDA": -2.8, "HSE06": -7.5}, "d31_pm_per_V": {"r²SCAN+rVV10": -7.7, "r²SCAN": -12.8, "PBEsol": -7.2, "LDA": -3.6, "HSE06": -20.5}, "d32_pm_per_V": {"r²SCAN+rVV10": -1.5, "r²SCAN": -0.2, "PBEsol": -1.7, "LDA": -2.0, "HSE06": 2.2}, "d15_pm_per_V": {"r²SCAN+rVV10": -9.8, "r²SCAN": -20.4, "PBEsol": -9.1, "LDA": -4.4, "HSE06": -41.0}, "d24_pm_per_V": {"r²SCAN+rVV10": 13.9, "r²SCAN": 14.5, "PBEsol": 14.1, "LDA": 14.3, "HSE06": 12.0}, "d33f_pm_per_V": {"r²SCAN+rVV10": -5.09, "r²SCAN": -6.2, "PBEsol": -4.64, "LDA": -4.56, "HSE06": -8.35}, "C11_C22_C33_GPa": {"r²SCAN+rVV10": [291, 387, 392], "r²SCAN": [243, 381, 379], "PBEsol": [288, 371, 379], "LDA": [343, 394, 398], "HSE06": [204, 384, 370]}, "C23_C13_C12_GPa": {"r²SCAN+rVV10": [139, 91, 119], "r²SCAN": [134, 67, 104], "PBEsol": [135, 95, 118], "LDA": [144, 118, 142], "HSE06": [131, 41, 94]}, "C44_C55_C66_GPa": {"r²SCAN+rVV10": [78, 51, 101], "r²SCAN": [76, 33, 91], "PBEsol": [74, 51, 98], "LDA": [78, 67, 111], "HSE06": [78, 20, 89]}, "Hill_bulk_and_shear_moduli_GPa": {"r²SCAN+rVV10": [192, 89], "r²SCAN": [171, 77], "PBEsol": [190, 86], "LDA": [215, 97], "HSE06": [150, 67]}, "gap_eV": {"r²SCAN+rVV10": 4.48, "r²SCAN": 4.52, "PBEsol": 3.83, "LDA": 3.82, "HSE06": 5.74}, "lattice_constants_A": {"r²SCAN+rVV10": [5.29, 4.999, 5.049], "r²SCAN": [5.318, 5.009, 5.062], "PBEsol": [5.278, 4.997, 5.043], "LDA": [5.221, 4.961, 5.003], "HSE06": [5.318, 5.001, 5.057]}, "what_explains_them_in_r²SCAN+rVV10": {"volume_per_cation_site_A3": 33.38, "density_g_per_cm3": 7.942, "by_element": {"Ge": {"coordination": 5.5, "bond_A": 1.909, "bader_charge_e": 2.53, "mean_born_charge_e": 4.42, "shift_against_O_pm_per_MV_per_cm": 0.71, "shift_against_O_pm_per_percent_of_strain": -0.4}, "Hf": {"coordination": 6.4, "bond_A": 2.115, "bader_charge_e": 2.73, "mean_born_charge_e": 5.24, "shift_against_O_pm_per_MV_per_cm": 1.14, "shift_against_O_pm_per_percent_of_strain": -1.31}, "Zr": {"coordination": 6.4, "bond_A": 2.133, "bader_charge_e": 2.69, "mean_born_charge_e": 5.3, "shift_against_O_pm_per_MV_per_cm": 1.14, "shift_against_O_pm_per_percent_of_strain": -1.47}, "O": {"coordination": 3.1, "bond_A": 2.096, "bader_charge_e": -1.35, "mean_born_charge_e": -2.6}}, "largest_shear_stress_that_the_held_shape_leaves_GPa": 1.5, "anions'_mean_polar_shift_A": 0.213, "effective_polar_frequency_per_cm": 281, "ions'_part_of_the_permittivity_33": {"linear": 25.7, "between fields of ±1 MV/cm": 25.9}, "with_the_ions_clamped": {"e33_C_per_m2": 0.53, "C33_GPa": 452}, "ions'_part_of_e33_C_per_m2": {"linear": -2.5, "between strains of ±0.5%": -2.5}}}, "tetragonal (P4₂/nmc)": {"mean_static_permittivity": {"r²SCAN+rVV10": 43.6, "r²SCAN": 38.0, "PBEsol": 49.5, "LDA": 30.8, "HSE06": 35.7}, "static_permittivity's_principal_values": {"r²SCAN+rVV10": [18.0, 47.3, 65.5], "r²SCAN": [18.0, 44.9, 51.1], "PBEsol": [19.8, 50.5, 78.2], "LDA": [27.0, 29.0, 36.4], "HSE06": [18.0, 41.3, 47.6]}, "mean_optical_permittivity": {"r²SCAN+rVV10": 4.83, "r²SCAN": 4.8, "PBEsol": 5.29, "LDA": 5.33, "HSE06": 4.5}, "Hill_bulk_and_shear_moduli_GPa": {"r²SCAN+rVV10": [164, 40]}, "gap_eV": {"r²SCAN+rVV10": 4.7, "r²SCAN": 4.72, "PBEsol": 4.12, "LDA": 3.99, "HSE06": 5.92}, "lattice_constants_A": {"r²SCAN+rVV10": [5.22, 5.044, 5.047], "r²SCAN": [5.247, 5.057, 5.057], "PBEsol": [5.19, 5.038, 5.044], "LDA": [5.057, 4.997, 5.046], "HSE06": [5.233, 5.049, 5.051]}, "share_of_Hf_and_Zr_with_eight_bonds_of_those_that_vacancies_allow": {"r²SCAN+rVV10": 0.72, "r²SCAN": 0.66, "PBEsol": 0.86, "LDA": 1.0, "HSE06": 0.69}, "what_explains_them_in_r²SCAN+rVV10": {"volume_per_cation_site_A3": 33.22, "density_g_per_cm3": 7.981, "by_element": {"Ge": {"coordination": 4.0, "bond_A": 1.789, "bader_charge_e": 2.5, "mean_born_charge_e": 3.96, "shift_against_O_pm_per_MV_per_cm": 1.82}, "Hf": {"coordination": 6.4, "bond_A": 2.125, "bader_charge_e": 2.74, "mean_born_charge_e": 5.28, "shift_against_O_pm_per_MV_per_cm": 2.8}, "Zr": {"coordination": 6.4, "bond_A": 2.138, "bader_charge_e": 2.7, "mean_born_charge_e": 5.36, "shift_against_O_pm_per_MV_per_cm": 1.9}, "O": {"coordination": 2.9, "bond_A": 2.078, "bader_charge_e": -1.35, "mean_born_charge_e": -2.6}}, "largest_shear_stress_that_the_held_shape_leaves_GPa": 1.5, "anions'_mean_tetragonal_shift_along_a_b_c_A": [0.32, 0.04, 0.07], "effective_polar_frequency_per_cm": 209, "ions'_part_of_the_permittivity_33": {"linear": 46.4, "between fields of ±1 MV/cm": 53.7}}}, "monoclinic (P2₁/c)": {"mean_static_permittivity": {"r²SCAN+rVV10": 18.8, "r²SCAN": 19.2, "PBEsol": 19.4, "LDA": 18.4, "HSE06": 18.4}, "static_permittivity's_principal_values": {"r²SCAN+rVV10": [15.9, 19.2, 21.3], "r²SCAN": [16.3, 19.7, 21.6], "PBEsol": [16.5, 19.8, 21.9], "LDA": [15.6, 18.7, 20.8], "HSE06": [15.9, 18.8, 20.6]}, "mean_optical_permittivity": {"r²SCAN+rVV10": 4.67, "r²SCAN": 4.65, "PBEsol": 5.08, "LDA": 5.09, "HSE06": 4.35}, "Hill_bulk_and_shear_moduli_GPa": {"r²SCAN+rVV10": [213, 90]}, "gap_eV": {"r²SCAN+rVV10": 4.26, "r²SCAN": 4.28, "PBEsol": 3.58, "LDA": 3.55, "HSE06": 5.45}, "lattice_constants_A": {"r²SCAN+rVV10": [5.349, 5.093, 5.108], "r²SCAN": [5.365, 5.106, 5.121], "PBEsol": [5.332, 5.089, 5.121], "LDA": [5.28, 5.047, 5.087], "HSE06": [5.356, 5.105, 5.115]}, "what_explains_them_in_r²SCAN+rVV10": {"angles_deg": [90.0, 90.0, 98.4], "volume_per_cation_site_A3": 34.41, "density_g_per_cm3": 7.705, "by_element": {"Ge": {"coordination": 5.2, "bond_A": 1.896, "bader_charge_e": 2.52, "mean_born_charge_e": 4.34, "shift_against_O_pm_per_MV_per_cm": 0.64}, "Hf": {"coordination": 6.6, "bond_A": 2.12, "bader_charge_e": 2.72, "mean_born_charge_e": 5.15, "shift_against_O_pm_per_MV_per_cm": 0.55}, "Zr": {"coordination": 6.3, "bond_A": 2.121, "bader_charge_e": 2.68, "mean_born_charge_e": 5.25, "shift_against_O_pm_per_MV_per_cm": 0.58}, "O": {"coordination": 3.2, "bond_A": 2.094, "bader_charge_e": -1.34, "mean_born_charge_e": -2.56}}, "largest_shear_stress_that_the_held_shape_leaves_GPa": 0.7, "effective_polar_frequency_per_cm": 341, "ions'_part_of_the_permittivity_33": {"linear": 14.5, "between fields of ±1 MV/cm": 14.5}}}}, "changes": {"from": "Hf0.5Zr0.5O2, stress-free", "the polar phase's mean static permittivity": {"r²SCAN+rVV10": 3.4, "r²SCAN": 4.6, "PBEsol": 2.9, "LDA": 2.3, "HSE06": 5.2, "methods_agree_on_the_sign": "yes"}, "the polar phase's e33, in C/m²": {"r²SCAN+rVV10": -0.44, "r²SCAN": -0.81, "PBEsol": -0.32, "LDA": -0.21, "HSE06": -1.16, "methods_agree_on_the_sign": "yes"}, "the polar phase's d33 with its plane clamped, in pm/V": {"r²SCAN+rVV10": -1.21, "r²SCAN": -2.72, "PBEsol": -0.82, "LDA": -0.4, "HSE06": -5.03, "methods_agree_on_the_sign": "yes"}, "the tetragonal phase's mean static permittivity": {"r²SCAN+rVV10": -16.6, "r²SCAN": -39.3, "PBEsol": -13.9, "LDA": -15.4, "HSE06": -27.2, "methods_agree_on_the_sign": "yes"}, "the monoclinic phase's mean static permittivity": {"r²SCAN+rVV10": 0.3, "r²SCAN": 0.4, "PBEsol": 0.0, "LDA": -0.1, "HSE06": 0.3, "methods_agree_on_the_sign": "too close to tell"}}, "r²SCAN+rVV10_structure_of_the_polar_phase": {"cell_A": [[10.581, 0.0, 0.0], [0.0, 9.999, 0.0], [0.0, 0.0, 10.097]], "fractional_positions": {"Ge": "0.9694 0.0053 0.9919; 0.7858 0.4983 0.7401; 0.4683 0.5045 0.4884", "Hf": "0.9813 0.9886 0.5028; 0.0192 0.7636 0.2480; 0.9935 0.4948 0.4980; 0.0171 0.2523 0.7456; 0.7364 0.7510 0.4962; 0.7389 0.2664 0.5146; 0.5138 0.7400 0.7411; 0.5194 0.7565 0.2491; 0.4767 0.4880 0.0079; 0.5171 0.2635 0.7523; 0.2743 0.9900 0.2493; 0.2364 0.7577 0.0035; 0.2322 0.7623 0.5037; 0.2324 0.2497 0.9984", "Zr": "0.0132 0.7649 0.7594; 0.9825 0.4893 0.9987; 0.0119 0.2501 0.2475; 0.7577 0.9896 0.7500; 0.7646 0.9984 0.2462; 0.7336 0.7440 0.9898; 0.7687 0.4934 0.2576; 0.7284 0.2631 0.0051; 0.4948 0.9937 0.9961; 0.4884 0.9903 0.5049; 0.5168 0.2637 0.2657; 0.2673 0.9917 0.7580; 0.2643 0.4948 0.7467; 0.2577 0.4899 0.2507; 0.2377 0.2498 0.4943", "O": "0.8566 0.8599 0.8744; 0.8848 0.8522 0.6227; 0.8613 0.8555 0.3702; 0.9142 0.8802 0.1184; 0.9250 0.5944 0.8209; 0.8186 0.5868 0.5781; 0.9326 0.5974 0.3310; 0.8225 0.5960 0.0836; 0.8440 0.3722 0.8706; 0.9023 0.3642 0.6258; 0.8629 0.3572 0.3791; 0.8850 0.3552 0.1240; 0.9297 0.0936 0.8340; 0.8243 0.0983 0.5864; 0.9301 0.0914 0.3311; 0.8236 0.0953 0.0709; 0.6069 0.8719 0.8674; 0.6370 0.8792 0.6207; 0.6135 0.8952 0.3712; 0.6518 0.8816 0.1197; 0.6834 0.6298 0.8143; 0.5640 0.6396 0.5636; 0.6828 0.6586 0.3226; 0.5682 0.6512 0.0735; 0.5898 0.3696 0.9027; 0.6705 0.3812 0.6685; 0.6021 0.4003 0.4106; 0.6337 0.3946 0.1444; 0.6724 0.1407 0.8431; 0.5778 0.1539 0.5846; 0.6847 0.1652 0.3353; 0.5753 0.1469 0.0980; 0.3592 0.8557 0.8779; 0.3864 0.8534 0.6277; 0.3658 0.8538 0.3766; 0.4027 0.8617 0.1255; 0.4265 0.5911 0.8324; 0.3233 0.5944 0.5678; 0.4344 0.5890 0.3260; 0.3161 0.5930 0.0815; 0.3508 0.3551 0.8708; 0.4140 0.3797 0.6210; 0.3607 0.3653 0.3802; 0.3831 0.3498 0.1281; 0.4312 0.0949 0.8270; 0.3242 0.0947 0.5825; 0.4294 0.0985 0.3372; 0.3213 0.0885 0.0723; 0.0982 0.9004 0.9010; 0.1343 0.8940 0.6365; 0.1134 0.8934 0.3848; 0.1615 0.8688 0.1470; 0.1781 0.6612 0.8273; 0.0737 0.6550 0.5837; 0.1787 0.6530 0.3343; 0.0684 0.6505 0.0772; 0.1040 0.3898 0.8698; 0.1488 0.3857 0.6202; 0.1098 0.3875 0.3711; 0.1340 0.3816 0.1207; 0.1798 0.1570 0.8219; 0.0708 0.1527 0.5725; 0.1824 0.1550 0.3186; 0.0662 0.1359 0.0695"}}, "notes_on_the_results": {"doubts": ["In HSE06 the polar cell lies 26% of the way from the pure phase to the tetragonal phase, so its piezoelectric constants can be far from an undistorted one's.", "The polar phase's softest strain has a modulus of 49 GPa in r²SCAN+rVV10, 31 GPa in r²SCAN, 50 GPa in PBEsol, 67 GPa in LDA and 18 GPa in HSE06, so the constants d that involve it are uncertain.", "In r²SCAN+rVV10, r²SCAN and HSE06 the tetragonal cell has distorted with the cell's own period, and only 66 to 72% of the Hf and Zr that could have eight bonds keep them. That can halve its permittivity. The other methods are in a less distorted form.", "The methods disagree widely on the tetragonal phase's mean static permittivity: from 30.8 to 49.5."]}, "run_times": ["one phase's search with PET-MAD, and its r²SCAN+rVV10 relaxations in our DFT code, 3 runs (96 atoms): 211 to 278 s each on 4 vCPUs (AMD EPYC).", "one phase's search with PET-MAD, and its r²SCAN+rVV10 relaxations in our DFT code, 3 runs (96 atoms): 189 to 710 s each on 8 vCPUs (AMD EPYC).", "r²SCAN+rVV10 relaxations and responses to fields and strains, for 3 phases, in our DFT code (96 atoms): 5,840 s on 8 vCPUs (AMD EPYC).", "the phases relaxed again in r²SCAN, in our DFT code, with steps from PET-MAD (96 atoms): 249 s on 4 vCPUs (AMD EPYC).", "r²SCAN relaxations and responses to fields and strains, for 3 phases, in our DFT code (96 atoms): 2,730 s on 8 vCPUs (AMD EPYC).", "the phases relaxed again in PBEsol, in our DFT code, with steps from PET-MAD (96 atoms): 213 s on 4 vCPUs (AMD EPYC).", "PBEsol relaxations and responses to fields and strains, for 3 phases, in our DFT code (96 atoms): 1,578 s on 8 vCPUs (AMD EPYC).", "the phases relaxed again in LDA, in our DFT code, with steps from PET-MAD (96 atoms): 274 s on 4 vCPUs (AMD EPYC).", "LDA relaxations and responses to fields and strains, for 3 phases, in our DFT code (96 atoms): 1,495 s on 8 vCPUs (AMD EPYC).", "HSE06 relaxations and responses to fields and strains, for 3 phases, in our DFT code (96 atoms): 478 s on one H200."]}